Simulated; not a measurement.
{"formula": "Co8Ge", "space_group": "I4/mmm", "property": "orbital make-up of the electronic states", "method": {"name": "r²SCAN, with Löwdin's projections of the states", "program": "our DFT code", "known_error": "In our tests on 61 crystals, our DFT code and VASP agreed within 0.05 eV on a centre and 1 point on a share nine times in ten, but another choice of orbitals often changes a share by 10 to 60% of itself, and typically moves a centre by 0.1 eV, or by 0.3 for an early metal's d and 0.7 for a metal's p."}, "notes": ["Our DFT code projects the states on free atoms' orbitals, made orthogonal by Löwdin's method, and our own script averages over energy, so counts and shares are approximate.", "A shell's centre is the mean energy of the middle 80% of its filled states, over all its element's atoms, and its marks are the means around their 10% and 90% points. Its count includes its share of the bonds, so a formally empty shell has one too.", "Energies are from the Fermi level, and states are counted down to −12 eV, or −17 for Ge 4s and Ge 4p. A shell may have gaps between its marks, so its centre is a mean and needn't be a level. Weight in a distant band can pull a mark far out, and the centre too.", "Densities of states are of both spins, and are converged to about 5%, except beside narrow peaks and in dips. Those at the Fermi level are averaged over about 0.1 eV, so beside a steep edge they take in its tail.", "The rest of the states lies in shells that aren't named, such as most elements' outer s, or in no orbital, as between the atoms. Most metals' empty p shells aren't projected on, so their neighbours' counts and shares take in part of that weight.", "The remaining notes are on the crystal's structure and ground state.", "r²SCAN puts the magnetic metals Cr, Fe and Co too low in energy beside many of their compounds, so one that has been made can seem unstable, most of all where that element is among its competing phases.", "r²SCAN can give a metal moments that are too large, or that the real one lacks, and can choose the wrong order."], "values": {"filled_shells": {"Co 3d": {"electrons_per_atom": 7.8, "centre_eV": -2.93, "lower_mark_eV": -5.0, "upper_mark_eV": -1.0}, "Ge 4s": {"electrons_per_atom": 1.5, "centre_eV": -10.06, "lower_mark_eV": -11.8, "upper_mark_eV": -3.6}, "Ge 4p": {"electrons_per_atom": 3.3, "centre_eV": -4.95, "lower_mark_eV": -7.5, "upper_mark_eV": -1.5}}, "states_at_the_fermi_level_per_eV_per_atom": 0.63, "mean_states_per_eV_per_atom_in_ranges_from_the_fermi_level": {"−1.5 to 0 eV": 0.93, "−0.3 to 0 eV": 0.6, "0 to 0.3 eV": 0.86, "0 to 1.5 eV": 1.1}, "shares_at_the_fermi_level_percent": {"Co 3d": 85, "Ge 4p": 4, "Ge 4s": 1, "the rest": 10}, "states_at_the_fermi_level_per_eV_per_atom_of_its_element": {"Co 3d": 0.6, "Ge 4s": 0.046, "Ge 4p": 0.25}}, "structure": {"cell": {"a": 7.517, "c": 3.553}, "sites": [["Co", "8h", 0.3284, 0.3284, 0], ["Co", "8i", 0.3391, 0, 0], ["Ge", "2a", 0, 0, 0]], "relaxed_in": "r²SCAN", "starting_structure": "a calculated one from the Alexandria database"}, "ground_state": {"method": "r²SCAN", "program": "our DFT code", "energy_above_hull_meV_per_atom": 48, "magnetic_order": "ferromagnetic"}, "notes_on_the_results": {"notes": ["Within 1.5 eV of the Fermi level the density of states, per eV and atom and averaged over about 0.1 eV, is highest (1.52) at the lower end of that range. Within 1.5 eV of the Fermi level it is lowest (0.59) at −0.10 eV."]}, "run_times": {"this_property": ["Our DFT code, r²SCAN single point with density of states (9 atoms, 11×11×11 k-mesh, 20×20×20 k-mesh for the density of states, spin-polarised): 84 s on 16 vCPUs (AMD EPYC)."]}}